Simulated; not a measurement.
{"formula": "ZnMnP2O7", "space_group": "P-1", "property": "altermagnetism and spin splitting", "method": {"name": "r²SCAN+U (U = 1.7 eV on Mn)", "program": "dft", "known_error": "Its classing of a given order agreed with a second analysis for all 137 antiferromagnets in our tests, so it is as sure as the calculated order and structure."}, "notes": ["The remaining notes are on the crystal's structure and ground state.", "In our tests on oxides of divalent Mn or Ni, the gap in r²SCAN with a U was mostly too narrow, by up to 1.8 eV.", "r²SCAN+U can choose the wrong magnetic order, or give one to a crystal that really has none."], "caution": "The crystal's structure or ground state is in some doubt; see the notes after the results.", "values": {"is_altermagnet": false, "largest_spin_moment_within_a_sphere_μB": 4.22}, "structure": {"cell": {"a": 5.353, "b": 6.5, "c": 7.444, "alpha": 80.39, "beta": 84.83, "gamma": 72.67}, "sites": [["Zn", "2i", 0.1801, 0.3478, 0.3523], ["Mn", "2i", 0.2011, 0.8436, 0.8408], ["P", "2i", 0.2819, 0.8104, 0.3938], ["P", "2i", 0.2869, 0.315, 0.9135], ["O", "2i", 0.1151, 0.6521, 0.4233], ["O", "2i", 0.1208, 0.0457, 0.3369], ["O", "2i", 0.1317, 0.5404, 0.8268], ["O", "2i", 0.1367, 0.1478, 0.9277], ["O", "2i", 0.4018, 0.3149, 0.0941], ["O", "2i", 0.4602, 0.7553, 0.216], ["O", "2i", 0.4491, 0.7851, 0.5549]], "relaxed_in": "r²SCAN+U (U = 1.7 eV on Mn)", "starting_structure": "a calculated one from the Materials Project"}, "ground_state": {"method": "r²SCAN+U", "program": "dft", "energy_above_hull_meV_per_atom": 8, "magnetic_order": "antiferromagnetic"}, "notes_on_the_results": {"notes": ["In the calculated order, spins are parallel out to 5.01 Å, and opposed in all of the Mn–Mn pairs at 5.18 Å and in all at 5.35 Å. The real crystal's pattern can be another.", "It isn't an altermagnet, since a translation takes one spin's atoms to the other's, which makes the two spins' bands the same at every k-point. None of the orders that were searched is one.", "The remaining notes are on the crystal's structure and ground state.", "The crystal lies 8 meV per atom above another structure of this formula, one from the Materials Project in space group P2_1/c."]}}